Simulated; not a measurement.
{"material": "amorphous Ca₀.₉Pr₀.₁O₁.₀₅ on GaN", "family": "amorphous insulators on GaN and silicon carbide", "design": {"channel": "GaN", "host": "Ca", "guest": "Pr", "share": 0.1, "nitrogen": 0}, "what": "one periodic stack of partly crystallised Ca₀.₉Pr₀.₁O₁.₀₅ and GaN(0001), with two interfaces", "formula": "Ca50Ga120Pr6H18N120O68", "method": "Quenched from the melt with the learned potential PET-MAD, and partly relaxed in r²SCAN (our DFT code) with the channel's inner planes held. The barriers use this stack's line-up, HSE06 edges for the channel, and dielectric-dependent PBE0 edges for the vibrating glass. The channel is two mirrored halves, whose backs are capped with hydrogen and face each other across a gap.", "check_against_measurements": {"summary": "Barriers for holes were compared with 18 photoemission values from three groups, mostly of simple oxides on GaN. A change of insulator within one group's values was 0.63 eV off, against 1.03 eV for predicting no change, but among the metal oxides alone it was hardly better than predicting no change. Barriers for electrons failed the same check (1.6 eV off, no better than no change), and oxynitrides, the interface's own dipole and the other properties are unchecked.", "properties": {"barrier for holes": {"bar": "missed, with an error in a change of 0.63 eV, where 0.5 was allowed and predicting no change gives 1.03", "least_change_taken_as_resolved": "0.65 eV"}}, "failed": {"barrier for electrons": "an error in a change of 1.63 eV, against a bar of 0.50 and 1.60 for predicting no change"}}, "known_limit": "Against 12 measured cases on GaN and SiC, ten of this method's conduction edges were within about 0.8 eV, as often high as low. MgO's was about 3 eV too low, and that of an oxide of Al and Ti 1.5 eV too high. So a change in the barrier for electrons between insulators was no better than predicting none. Where our DFT code holds a lanthanide's 4f shell in the core, it uses pslibrary's PAW files with an added f projector. That projector was set by agreement with VASP, so a repeat in VASP isn't wholly independent.", "caveats": ["The learned potential treated Pr as La. DFT has Pr with its 4f shell in the core, so the edges leave out any 4f levels.", "By our own rule, a cell is partly crystallised if its cations' strongest Bragg peak is over half a perfect crystal's. Glassy ones have 0.15 to 0.4 of it, and some lie between.", "The hybrid's gaps of these glasses can miss those of real films by about 2 eV either way. Silica's is 9.9 eV against a measured 8.9 (Afanas'ev and Stesmans, 2000), and MgO's barriers on GaN are 2.3 eV for holes and 0.1 for electrons, against a measured 1.2 and 2.8 (Supardan and colleagues, 2019)."], "caution": "Some of these results are doubtful; see the notes after them.", "quench_ps": 13.8, "partly_crystallised": true, "strongest_bragg_peak_of_the_cations": 0.617, "barriers_ev": {"electrons": 0.188, "holes": 1.439}, "r2scan_gap_at_one_k_point_ev": 1.604, "largest_force_left_ev_angstrom": 0.074, "structure_from_learned_potential": {"lattice_angstrom": [[9.567, 5.524, 0.0], [-9.567, 5.524, 0.0], [0.0, 0.0, 59.454]], "sites_fractional": [["Ga", 0.0054, 0.5008, 0.4647], ["Ga", 0.1702, 0.8452, 0.4731], ["Ga", 0.9931, 0.9946, 0.4736], ["Ga", 0.1785, 0.325, 0.474], ["Ga", 0.3216, 0.6575, 0.4735], ["Ga", 0.3529, 0.1666, 0.4719], ["Ga", 0.5069, 0.5148, 0.4733], ["Ga", 0.6695, 0.835, 0.4657], ["Ga", 0.5017, 0.9913, 0.473], ["Ga", 0.6672, 0.3367, 0.473], ["Ga", 0.8452, 0.6662, 0.4732], ["Ga", 0.8386, 0.1766, 0.4732], ["N", 0.1672, 0.6749, 0.4605], ["N", 0.3414, 0.9964, 0.4603], ["N", 0.171, 0.1563, 0.4622], ["N", 0.3336, 0.4983, 0.4618], ["N", 0.4942, 0.8212, 0.4607], ["N", 0.5072, 0.3474, 0.4614], ["N", 0.6794, 0.6713, 0.461], ["N", 0.8337, 0.0081, 0.4606], ["N", 0.6665, 0.1665, 0.4622], ["N", 0.8362, 0.4985, 0.4599], ["N", 0.0011, 0.8352, 0.4612], ["N", 0.012, 0.3343, 0.4613], ["Ga", 0.1692, 0.6707, 0.4277], ["Ga", 0.3342, 0.9996, 0.4282], ["Ga", 0.1675, 0.1647, 0.4292], ["Ga", 0.3332, 0.4995, 0.429], ["Ga", 0.4972, 0.8321, 0.4278], ["Ga", 0.5008, 0.3353, 0.4287], ["Ga", 0.668, 0.6647, 0.4279], ["Ga", 0.8357, 0.0029, 0.4277], ["Ga", 0.6661, 0.1665, 0.4291], ["Ga", 0.8314, 0.4998, 0.4274], ["Ga", 0.0003, 0.8337, 0.4287], ["Ga", 0.0018, 0.331, 0.4279], ["N", 0.0, 0.5, 0.4175], ["N", 0.1667, 0.8333, 0.4175], ["N", 0.0, 0.0, 0.4175], ["N", 0.1667, 0.3333, 0.4175], ["N", 0.3333, 0.6667, 0.4175], ["N", 0.3333, 0.1667, 0.4175], ["N", 0.5, 0.5, 0.4175], ["N", 0.6667, 0.8333, 0.4175], ["N", 0.5, 0.0, 0.4175], ["N", 0.6667, 0.3333, 0.4175], ["N", 0.8333, 0.6667, 0.4175], ["N", 0.8333, 0.1667, 0.4175], ["Ga", 0.0, 0.5, 0.3846], ["Ga", 0.1667, 0.8333, 0.3846], ["Ga", 0.0, 0.0, 0.3846], ["Ga", 0.1667, 0.3333, 0.3846], ["Ga", 0.3333, 0.6667, 0.3846], ["Ga", 0.3333, 0.1667, 0.3846], ["Ga", 0.5, 0.5, 0.3846], ["Ga", 0.6667, 0.8333, 0.3846], ["Ga", 0.5, 0.0, 0.3846], ["Ga", 0.6667, 0.3333, 0.3846], ["Ga", 0.8333, 0.6667, 0.3846], ["Ga", 0.8333, 0.1667, 0.3846], ["N", 0.1667, 0.6667, 0.3738], ["N", 0.3333, 1.0, 0.3738], ["N", 0.1667, 0.1667, 0.3738], ["N", 0.3333, 0.5, 0.3738], ["N", 0.5, 0.8333, 0.3738], ["N", 0.5, 0.3333, 0.3738], ["N", 0.6667, 0.6667, 0.3738], ["N", 0.8333, 1.0, 0.3738], ["N", 0.6667, 0.1667, 0.3738], ["N", 0.8333, 0.5, 0.3738], ["N", 0.0, 0.8333, 0.3738], ["N", 1.0, 0.3333, 0.3738], ["Ga", 0.1667, 0.6667, 0.3409], ["Ga", 0.3333, 1.0, 0.3409], ["Ga", 0.1667, 0.1667, 0.3409], ["Ga", 0.3333, 0.5, 0.3409], ["Ga", 0.5, 0.8333, 0.3409], ["Ga", 0.5, 0.3333, 0.3409], ["Ga", 0.6667, 0.6667, 0.3409], ["Ga", 0.8333, 1.0, 0.3409], ["Ga", 0.6667, 0.1667, 0.3409], ["Ga", 0.8333, 0.5, 0.3409], ["Ga", 0.0, 0.8333, 0.3409], ["Ga", 1.0, 0.3333, 0.3409], ["N", 0.0, 0.5, 0.3301], ["N", 0.1667, 0.8333, 0.3301], ["N", 0.0, 0.0, 0.3301], ["N", 0.1667, 0.3333, 0.3301], ["N", 0.3333, 0.6667, 0.3301], ["N", 0.3333, 0.1667, 0.3301], ["N", 0.5, 0.5, 0.3301], ["N", 0.6667, 0.8333, 0.3301], ["N", 0.5, 0.0, 0.3301], ["N", 0.6667, 0.3333, 0.3301], ["N", 0.8333, 0.6667, 0.3301], ["N", 0.8333, 0.1667, 0.3301], ["Ga", 0.0, 0.5, 0.2972], ["Ga", 0.1667, 0.8333, 0.2972], ["Ga", 0.0, 0.0, 0.2972], ["Ga", 0.1667, 0.3333, 0.2972], ["Ga", 0.3333, 0.6667, 0.2972], ["Ga", 0.3333, 0.1667, 0.2972], ["Ga", 0.5, 0.5, 0.2972], ["Ga", 0.6667, 0.8333, 0.2972], ["Ga", 0.5, 0.0, 0.2972], ["Ga", 0.6667, 0.3333, 0.2972], ["Ga", 0.8333, 0.6667, 0.2972], ["Ga", 0.8333, 0.1667, 0.2972], ["N", 0.1667, 0.6667, 0.2864], ["N", 0.3333, 1.0, 0.2864], ["N", 0.1667, 0.1667, 0.2864], ["N", 0.3333, 0.5, 0.2864], ["N", 0.5, 0.8333, 0.2864], ["N", 0.5, 0.3333, 0.2864], ["N", 0.6667, 0.6667, 0.2864], ["N", 0.8333, 1.0, 0.2864], ["N", 0.6667, 0.1667, 0.2864], ["N", 0.8333, 0.5, 0.2864], ["N", 0.0, 0.8333, 0.2864], ["N", 1.0, 0.3333, 0.2864], ["H", 0.3333, 1.0, 0.2693], ["H", 0.1667, 0.1667, 0.2693], ["H", 0.3333, 0.5, 0.2693], ["H", 0.5, 0.8333, 0.2693], ["H", 0.6667, 0.6667, 0.2693], ["H", 0.6667, 0.1667, 0.2693], ["H", 0.8333, 0.5, 0.2693], ["H", 0.0, 0.8333, 0.2693], ["H", 1.0, 0.3333, 0.2693], ["Ga", 0.995, 0.4988, 0.9989], ["Ga", 0.1809, 0.8278, 0.0004], ["Ga", 0.0153, 0.005, 0.9996], ["Ga", 0.1642, 0.3401, 0.9991], ["Ga", 0.3292, 0.6803, 0.0007], ["Ga", 0.3414, 0.1671, 0.998], ["Ga", 0.4962, 0.4942, 0.9971], ["Ga", 0.6655, 0.8306, 0.0004], ["Ga", 0.4991, 0.0028, 0.0076], ["Ga", 0.6736, 0.3397, 0.9992], ["Ga", 0.8309, 0.6772, 0.9984], ["Ga", 0.8272, 0.1572, 0.9979], ["N", 0.1585, 0.6573, 0.0127], ["N", 0.3314, 0.0014, 0.012], ["N", 0.1782, 0.1775, 0.0102], ["N", 0.335, 0.5098, 0.0089], ["N", 0.5017, 0.8362, 0.0122], ["N", 0.5029, 0.3337, 0.0102], ["N", 0.659, 0.6621, 0.0107], ["N", 0.8383, 0.9961, 0.0101], ["N", 0.6687, 0.1689, 0.0111], ["N", 0.835, 0.5096, 0.0104], ["N", 0.0108, 0.8341, 0.0096], ["N", 0.991, 0.3285, 0.0099], ["Ga", 0.1649, 0.6648, 0.0445], ["Ga", 0.3304, 0.0007, 0.0448], ["Ga", 0.1687, 0.1686, 0.043], ["Ga", 0.3343, 0.501, 0.0426], ["Ga", 0.5004, 0.8313, 0.0449], ["Ga", 0.5004, 0.3337, 0.0428], ["Ga", 0.6654, 0.6648, 0.0432], ["Ga", 0.8345, 1.0, 0.043], ["Ga", 0.6703, 0.1701, 0.0442], ["Ga", 0.8344, 0.5023, 0.043], ["Ga", 0.0007, 0.8327, 0.0429], ["Ga", 0.999, 0.333, 0.0428], ["N", 0.0, 0.5, 0.0544], ["N", 0.1667, 0.8333, 0.0544], ["N", 0.0, 0.0, 0.0544], ["N", 0.1667, 0.3333, 0.0544], ["N", 0.3333, 0.6667, 0.0544], ["N", 0.3333, 0.1667, 0.0544], ["N", 0.5, 0.5, 0.0544], ["N", 0.6667, 0.8333, 0.0544], ["N", 0.5, 0.0, 0.0544], ["N", 0.6667, 0.3333, 0.0544], ["N", 0.8333, 0.6667, 0.0544], ["N", 0.8333, 0.1667, 0.0544], ["Ga", 0.0, 0.5, 0.0874], ["Ga", 0.1667, 0.8333, 0.0874], ["Ga", 0.0, 0.0, 0.0874], ["Ga", 0.1667, 0.3333, 0.0874], ["Ga", 0.3333, 0.6667, 0.0874], ["Ga", 0.3333, 0.1667, 0.0874], ["Ga", 0.5, 0.5, 0.0874], ["Ga", 0.6667, 0.8333, 0.0874], ["Ga", 0.5, 0.0, 0.0874], ["Ga", 0.6667, 0.3333, 0.0874], ["Ga", 0.8333, 0.6667, 0.0874], ["Ga", 0.8333, 0.1667, 0.0874], ["N", 0.1667, 0.6667, 0.0981], ["N", 0.3333, 1.0, 0.0981], ["N", 0.1667, 0.1667, 0.0981], ["N", 0.3333, 0.5, 0.0981], ["N", 0.5, 0.8333, 0.0981], ["N", 0.5, 0.3333, 0.0981], ["N", 0.6667, 0.6667, 0.0981], ["N", 0.8333, 1.0, 0.0981], ["N", 0.6667, 0.1667, 0.0981], ["N", 0.8333, 0.5, 0.0981], ["N", 0.0, 0.8333, 0.0981], ["N", 1.0, 0.3333, 0.0981], ["Ga", 0.1667, 0.6667, 0.1311], ["Ga", 0.3333, 1.0, 0.1311], ["Ga", 0.1667, 0.1667, 0.1311], ["Ga", 0.3333, 0.5, 0.1311], ["Ga", 0.5, 0.8333, 0.1311], ["Ga", 0.5, 0.3333, 0.1311], ["Ga", 0.6667, 0.6667, 0.1311], ["Ga", 0.8333, 1.0, 0.1311], ["Ga", 0.6667, 0.1667, 0.1311], ["Ga", 0.8333, 0.5, 0.1311], ["Ga", 0.0, 0.8333, 0.1311], ["Ga", 1.0, 0.3333, 0.1311], ["N", 0.0, 0.5, 0.1418], ["N", 0.1667, 0.8333, 0.1418], ["N", 0.0, 0.0, 0.1418], ["N", 0.1667, 0.3333, 0.1418], ["N", 0.3333, 0.6667, 0.1418], ["N", 0.3333, 0.1667, 0.1418], ["N", 0.5, 0.5, 0.1418], ["N", 0.6667, 0.8333, 0.1418], ["N", 0.5, 0.0, 0.1418], ["N", 0.6667, 0.3333, 0.1418], ["N", 0.8333, 0.6667, 0.1418], ["N", 0.8333, 0.1667, 0.1418], ["Ga", 0.0, 0.5, 0.1747], ["Ga", 0.1667, 0.8333, 0.1747], ["Ga", 0.0, 0.0, 0.1747], ["Ga", 0.1667, 0.3333, 0.1747], ["Ga", 0.3333, 0.6667, 0.1747], ["Ga", 0.3333, 0.1667, 0.1747], ["Ga", 0.5, 0.5, 0.1747], ["Ga", 0.6667, 0.8333, 0.1747], ["Ga", 0.5, 0.0, 0.1747], ["Ga", 0.6667, 0.3333, 0.1747], ["Ga", 0.8333, 0.6667, 0.1747], ["Ga", 0.8333, 0.1667, 0.1747], ["N", 0.1667, 0.6667, 0.1855], ["N", 0.3333, 1.0, 0.1855], ["N", 0.1667, 0.1667, 0.1855], ["N", 0.3333, 0.5, 0.1855], ["N", 0.5, 0.8333, 0.1855], ["N", 0.5, 0.3333, 0.1855], ["N", 0.6667, 0.6667, 0.1855], ["N", 0.8333, 1.0, 0.1855], ["N", 0.6667, 0.1667, 0.1855], ["N", 0.8333, 0.5, 0.1855], ["N", 0.0, 0.8333, 0.1855], ["N", 1.0, 0.3333, 0.1855], ["H", 0.3333, 1.0, 0.2027], ["H", 0.1667, 0.1667, 0.2027], ["H", 0.3333, 0.5, 0.2027], ["H", 0.5, 0.8333, 0.2027], ["H", 0.6667, 0.6667, 0.2027], ["H", 0.6667, 0.1667, 0.2027], ["H", 0.8333, 0.5, 0.2027], ["H", 0.0, 0.8333, 0.2027], ["H", 1.0, 0.3333, 0.2027], ["O", 0.8597, 0.2212, 0.5031], ["Ca", 0.3319, 0.4903, 0.6561], ["O", 0.7767, 0.3911, 0.5488], ["Ca", 0.5537, 0.6163, 0.5698], ["O", 0.7206, 0.7401, 0.9161], ["O", 0.4096, 0.7249, 0.9344], ["Ca", 0.9516, 0.5032, 0.5198], ["Ca", 0.7968, 0.638, 0.849], ["O", 0.4342, 0.0558, 0.5481], ["Ca", 0.6616, 0.5168, 0.5223], ["Ca", 0.3135, 0.8206, 0.5223], ["O", 0.759, 0.8198, 0.847], ["Ca", 0.2147, 0.6099, 0.568], ["Ca", 0.052, 0.7892, 0.6635], ["O", 0.0158, 0.5233, 0.9683], ["Ca", 0.4461, 0.3915, 0.616], ["O", 0.5826, 0.4873, 0.8567], ["Ca", 0.333, 0.5618, 0.779], ["Ca", 0.988, 0.1611, 0.6526], ["Ca", 0.6891, 0.8366, 0.886], ["O", 0.7186, 0.3742, 0.5025], ["Pr", 0.2135, 0.217, 0.9493], ["O", 0.6613, 0.8294, 0.5925], ["Ca", 0.9317, 0.5226, 0.9037], ["O", 0.9902, 0.5154, 0.7259], ["Ca", 0.8229, 0.5609, 0.7129], ["O", 0.627, 0.828, 0.9704], ["O", 0.5428, 0.5902, 0.6379], ["O", 0.1859, 0.8927, 0.5029], ["Ca", 0.3163, 0.5597, 0.9077], ["O", 0.8734, 0.6475, 0.503], ["Ca", 0.4475, 0.5509, 0.7144], ["Pr", 0.5452, 0.2777, 0.5703], ["Ca", 0.1154, 0.7167, 0.6144], ["O", 0.6579, 0.4984, 0.5904], ["O", 0.5281, 0.9241, 0.6342], ["O", 0.9975, 0.4969, 0.5926], ["O", 0.0917, 0.7065, 0.5468], ["O", 0.7952, 0.1213, 0.9677], ["O", 0.2013, 0.2927, 0.5038], ["Pr", 0.7907, 0.3942, 0.6221], ["O", 0.4457, 0.1726, 0.4983], ["O", 0.8722, 0.6531, 0.8818], ["O", 0.4772, 0.456, 0.9663], ["O", 0.9239, 0.9997, 0.8865], ["Ca", 0.1069, 0.0465, 0.6147], ["Ca", 0.069, 0.4199, 0.7493], ["Ca", 0.3563, 0.3784, 0.8686], ["O", 0.3286, 0.1666, 0.5923], ["Ca", 0.1207, 0.4004, 0.6145], ["O", 0.1518, 0.3491, 0.9685], ["Ca", 0.1668, 0.3964, 0.8212], ["O", 0.2168, 0.7893, 0.6837], ["Ca", 0.9931, 0.8374, 0.5238], ["O", 0.248, 0.6085, 0.6353], ["O", 0.8947, 0.2607, 0.6328], ["O", 0.4595, 0.6312, 0.8776], ["O", 0.5955, 0.4902, 0.702], ["O", 0.5307, 0.9437, 0.5023], ["O", 0.4447, 0.7239, 0.5467], ["O", 0.2036, 0.9254, 0.6327], ["Ca", 0.4478, 0.7145, 0.6141], ["Ca", 0.8521, 0.96, 0.9543], ["O", 0.5618, 0.2898, 0.6325], ["O", 0.304, 0.8022, 0.9775], ["Ca", 0.9584, 0.3115, 0.9496], ["O", 0.9911, 0.8315, 0.5903], ["O", 0.7588, 0.7233, 0.5463], ["O", 0.8924, 0.6226, 0.6343], ["O", 0.1191, 0.4098, 0.785], ["Ca", 0.7871, 0.7396, 0.6175], ["Ca", 0.0611, 0.232, 0.8989], ["Ca", 0.6498, 0.827, 0.5236], ["O", 0.0319, 0.7039, 0.9263], ["Ca", 0.645, 0.5338, 0.8963], ["O", 0.7151, 0.4353, 0.921], ["O", 0.2976, 0.5535, 0.7408], ["O", 0.0002, 0.1661, 0.5889], ["Ca", 0.1852, 0.6686, 0.9458], ["O", 0.4372, 0.3727, 0.5463], ["Pr", 0.4318, 0.0514, 0.621], ["Ca", 0.8813, 0.9382, 0.5696], ["O", 0.8691, 0.6876, 0.6843], ["Pr", 0.636, 0.163, 0.5198], ["Ca", 0.5063, 0.9108, 0.9565], ["Pr", 0.8882, 0.2704, 0.5697], ["O", 0.0005, 0.1414, 0.9318], ["Ca", 0.5408, 0.9333, 0.5696], ["O", 0.1057, 0.052, 0.5474], ["Ca", 0.6751, 0.5617, 0.6669], ["Ca", 0.9642, 0.0267, 0.8522], ["Ca", 0.884, 0.6152, 0.5702], ["O", 0.9228, 0.9625, 0.5024], ["O", 0.8999, 0.9663, 0.6336], ["O", 0.1016, 0.3827, 0.5485], ["Ca", 0.3686, 0.7818, 0.6628], ["O", 0.1376, 0.2571, 0.8513], ["O", 0.3651, 0.1444, 0.9678], ["O", 0.1994, 0.2829, 0.6373], ["Ca", 0.3229, 0.4985, 0.5231], ["O", 0.3041, 0.3432, 0.9053], ["O", 0.0514, 0.0242, 0.9697], ["Ca", 0.5838, 0.6576, 0.948], ["O", 0.3567, 0.6091, 0.6871], ["O", 0.6592, 0.1594, 0.5916], ["O", 0.333, 0.4955, 0.591], ["Ca", 0.531, 0.6529, 0.8424], ["O", 0.531, 0.5844, 0.5026], ["O", 0.2494, 0.6217, 0.5022], ["O", 0.8064, 0.7105, 0.9688], ["O", 0.321, 0.8259, 0.5902], ["O", 0.7131, 0.3522, 0.9696], ["O", 0.0744, 0.4391, 0.9133], ["Ca", 0.5478, 0.3154, 0.9486], ["Ca", 0.2964, 0.1586, 0.5233], ["Ca", 0.9498, 0.8269, 0.9079], ["O", 0.3789, 0.5569, 0.8147], ["Ca", 0.2156, 0.2754, 0.5697], ["O", 0.7622, 0.0459, 0.5472], ["Ca", 0.7498, 0.0316, 0.6169], ["Ca", 0.855, 0.5661, 0.9517], ["Ca", 0.9922, 0.1603, 0.523], ["Ca", 0.2094, 0.9345, 0.5692], ["Ca", 0.2015, 0.6445, 0.7097]]}, "structure_after_r2scan": {"lattice_angstrom": [[9.567, 5.524, 0.0], [-9.567, 5.524, 0.0], [0.0, 0.0, 59.454]], "sites_fractional": [["Ga", 0.0054, 0.5016, 0.4653], ["Ga", 0.1652, 0.8445, 0.4732], ["Ga", 0.9895, 0.9938, 0.4736], ["Ga", 0.1712, 0.3221, 0.4741], ["Ga", 0.3182, 0.6558, 0.4735], ["Ga", 0.3487, 0.1663, 0.4724], ["Ga", 0.5007, 0.5124, 0.4733], ["Ga", 0.6687, 0.8343, 0.4661], ["Ga", 0.4964, 0.9866, 0.4727], ["Ga", 0.6655, 0.3365, 0.4726], ["Ga", 0.8395, 0.6636, 0.4734], ["Ga", 0.8315, 0.1745, 0.4735], ["N", 0.1658, 0.6756, 0.4605], ["N", 0.3377, 0.9962, 0.4607], ["N", 0.1683, 0.1557, 0.4624], ["N", 0.3279, 0.4954, 0.4618], ["N", 0.4927, 0.8194, 0.4609], ["N", 0.5038, 0.3454, 0.4615], ["N", 0.6741, 0.6686, 0.4612], ["N", 0.831, 0.0081, 0.4607], ["N", 0.6604, 0.1636, 0.4622], ["N", 0.8351, 0.4976, 0.4602], ["N", 0.996, 0.833, 0.4613], ["N", 0.0063, 0.3322, 0.4617], ["Ga", 0.1689, 0.6708, 0.4278], ["Ga", 0.3338, 0.9996, 0.4284], ["Ga", 0.1672, 0.1646, 0.4293], ["Ga", 0.3324, 0.499, 0.429], ["Ga", 0.4972, 0.8318, 0.4279], ["Ga", 0.5002, 0.3351, 0.4288], ["Ga", 0.6676, 0.6646, 0.4281], ["Ga", 0.8353, 0.003, 0.4279], ["Ga", 0.6654, 0.1661, 0.4291], ["Ga", 0.8316, 0.4998, 0.4276], ["Ga", 0.9997, 0.8334, 0.4288], ["Ga", 0.0013, 0.3308, 0.4281], ["N", 0.0, 0.5, 0.4175], ["N", 0.1667, 0.8333, 0.4175], ["N", 0.0, 0.0, 0.4175], ["N", 0.1667, 0.3333, 0.4175], ["N", 0.3333, 0.6667, 0.4175], ["N", 0.3333, 0.1667, 0.4175], ["N", 0.5, 0.5, 0.4175], ["N", 0.6667, 0.8333, 0.4175], ["N", 0.5, 0.0, 0.4175], ["N", 0.6667, 0.3333, 0.4175], ["N", 0.8333, 0.6667, 0.4175], ["N", 0.8333, 0.1667, 0.4175], ["Ga", 0.0, 0.5, 0.3846], ["Ga", 0.1667, 0.8333, 0.3846], ["Ga", 0.0, 0.0, 0.3846], ["Ga", 0.1667, 0.3333, 0.3846], ["Ga", 0.3333, 0.6667, 0.3846], ["Ga", 0.3333, 0.1667, 0.3846], ["Ga", 0.5, 0.5, 0.3846], ["Ga", 0.6667, 0.8333, 0.3846], ["Ga", 0.5, 0.0, 0.3846], ["Ga", 0.6667, 0.3333, 0.3846], ["Ga", 0.8333, 0.6667, 0.3846], ["Ga", 0.8333, 0.1667, 0.3846], ["N", 0.1667, 0.6667, 0.3738], ["N", 0.3333, 1.0, 0.3738], ["N", 0.1667, 0.1667, 0.3738], ["N", 0.3333, 0.5, 0.3738], ["N", 0.5, 0.8333, 0.3738], ["N", 0.5, 0.3333, 0.3738], ["N", 0.6667, 0.6667, 0.3738], ["N", 0.8333, 1.0, 0.3738], ["N", 0.6667, 0.1667, 0.3738], ["N", 0.8333, 0.5, 0.3738], ["N", 0.0, 0.8333, 0.3738], ["N", 1.0, 0.3333, 0.3738], ["Ga", 0.1667, 0.6667, 0.3409], ["Ga", 0.3333, 1.0, 0.3409], ["Ga", 0.1667, 0.1667, 0.3409], ["Ga", 0.3333, 0.5, 0.3409], ["Ga", 0.5, 0.8333, 0.3409], ["Ga", 0.5, 0.3333, 0.3409], ["Ga", 0.6667, 0.6667, 0.3409], ["Ga", 0.8333, 1.0, 0.3409], ["Ga", 0.6667, 0.1667, 0.3409], ["Ga", 0.8333, 0.5, 0.3409], ["Ga", 0.0, 0.8333, 0.3409], ["Ga", 1.0, 0.3333, 0.3409], ["N", 0.0, 0.5, 0.3301], ["N", 0.1667, 0.8333, 0.3301], ["N", 0.0, 0.0, 0.3301], ["N", 0.1667, 0.3333, 0.3301], ["N", 0.3333, 0.6667, 0.3301], ["N", 0.3333, 0.1667, 0.3301], ["N", 0.5, 0.5, 0.3301], ["N", 0.6667, 0.8333, 0.3301], ["N", 0.5, 0.0, 0.3301], ["N", 0.6667, 0.3333, 0.3301], ["N", 0.8333, 0.6667, 0.3301], ["N", 0.8333, 0.1667, 0.3301], ["Ga", 0.0, 0.5, 0.2972], ["Ga", 0.1667, 0.8333, 0.2972], ["Ga", 0.0, 0.0, 0.2972], ["Ga", 0.1667, 0.3333, 0.2972], ["Ga", 0.3333, 0.6667, 0.2972], ["Ga", 0.3333, 0.1667, 0.2972], ["Ga", 0.5, 0.5, 0.2972], ["Ga", 0.6667, 0.8333, 0.2972], ["Ga", 0.5, 0.0, 0.2972], ["Ga", 0.6667, 0.3333, 0.2972], ["Ga", 0.8333, 0.6667, 0.2972], ["Ga", 0.8333, 0.1667, 0.2972], ["N", 0.1667, 0.6667, 0.2864], ["N", 0.3333, 1.0, 0.2864], ["N", 0.1667, 0.1667, 0.2864], ["N", 0.3333, 0.5, 0.2864], ["N", 0.5, 0.8333, 0.2864], ["N", 0.5, 0.3333, 0.2864], ["N", 0.6667, 0.6667, 0.2864], ["N", 0.8333, 1.0, 0.2864], ["N", 0.6667, 0.1667, 0.2864], ["N", 0.8333, 0.5, 0.2864], ["N", 0.0, 0.8333, 0.2864], ["N", 1.0, 0.3333, 0.2864], ["H", 0.3333, 1.0, 0.2693], ["H", 0.1667, 0.1667, 0.2693], ["H", 0.3333, 0.5, 0.2693], ["H", 0.5, 0.8333, 0.2693], ["H", 0.6667, 0.6667, 0.2693], ["H", 0.6667, 0.1667, 0.2693], ["H", 0.8333, 0.5, 0.2693], ["H", 0.0, 0.8333, 0.2693], ["H", 1.0, 0.3333, 0.2693], ["Ga", 0.9956, 0.5004, 0.9989], ["Ga", 0.1794, 0.8287, 0.0006], ["Ga", 0.0145, 0.0048, 0.0001], ["Ga", 0.1635, 0.3394, 0.999], ["Ga", 0.3287, 0.6802, 0.0008], ["Ga", 0.3385, 0.1661, 0.9982], ["Ga", 0.4944, 0.4923, 0.9974], ["Ga", 0.6624, 0.8291, 0.0006], ["Ga", 0.4981, 0.0028, 0.0074], ["Ga", 0.6732, 0.3388, 0.9997], ["Ga", 0.8293, 0.6764, 0.9982], ["Ga", 0.8258, 0.1573, 0.9983], ["N", 0.1589, 0.6585, 0.0126], ["N", 0.3307, 0.0014, 0.0121], ["N", 0.1769, 0.1775, 0.0104], ["N", 0.3339, 0.5092, 0.0088], ["N", 0.5003, 0.836, 0.0123], ["N", 0.5017, 0.3324, 0.0102], ["N", 0.6581, 0.6614, 0.0106], ["N", 0.8365, 0.9951, 0.0101], ["N", 0.6678, 0.1684, 0.0113], ["N", 0.8349, 0.5098, 0.0103], ["N", 0.0086, 0.8331, 0.0096], ["N", 0.9912, 0.3295, 0.0098], ["Ga", 0.1648, 0.6649, 0.0445], ["Ga", 0.3304, 0.0008, 0.0448], ["Ga", 0.1687, 0.1689, 0.0431], ["Ga", 0.334, 0.501, 0.0426], ["Ga", 0.5003, 0.8315, 0.0449], ["Ga", 0.5002, 0.3335, 0.0429], ["Ga", 0.6653, 0.6647, 0.0432], ["Ga", 0.8342, 0.9997, 0.043], ["Ga", 0.6699, 0.1699, 0.0443], ["Ga", 0.8345, 0.5026, 0.0429], ["Ga", 0.0003, 0.8323, 0.0429], ["Ga", 0.9989, 0.3332, 0.0428], ["N", 0.0, 0.5, 0.0544], ["N", 0.1667, 0.8333, 0.0544], ["N", 0.0, 0.0, 0.0544], ["N", 0.1667, 0.3333, 0.0544], ["N", 0.3333, 0.6667, 0.0544], ["N", 0.3333, 0.1667, 0.0544], ["N", 0.5, 0.5, 0.0544], ["N", 0.6667, 0.8333, 0.0544], ["N", 0.5, 0.0, 0.0544], ["N", 0.6667, 0.3333, 0.0544], ["N", 0.8333, 0.6667, 0.0544], ["N", 0.8333, 0.1667, 0.0544], ["Ga", 0.0, 0.5, 0.0874], ["Ga", 0.1667, 0.8333, 0.0874], ["Ga", 0.0, 0.0, 0.0874], ["Ga", 0.1667, 0.3333, 0.0874], ["Ga", 0.3333, 0.6667, 0.0874], ["Ga", 0.3333, 0.1667, 0.0874], ["Ga", 0.5, 0.5, 0.0874], ["Ga", 0.6667, 0.8333, 0.0874], ["Ga", 0.5, 0.0, 0.0874], ["Ga", 0.6667, 0.3333, 0.0874], ["Ga", 0.8333, 0.6667, 0.0874], ["Ga", 0.8333, 0.1667, 0.0874], ["N", 0.1667, 0.6667, 0.0981], ["N", 0.3333, 1.0, 0.0981], ["N", 0.1667, 0.1667, 0.0981], ["N", 0.3333, 0.5, 0.0981], ["N", 0.5, 0.8333, 0.0981], ["N", 0.5, 0.3333, 0.0981], ["N", 0.6667, 0.6667, 0.0981], ["N", 0.8333, 1.0, 0.0981], ["N", 0.6667, 0.1667, 0.0981], ["N", 0.8333, 0.5, 0.0981], ["N", 0.0, 0.8333, 0.0981], ["N", 1.0, 0.3333, 0.0981], ["Ga", 0.1667, 0.6667, 0.1311], ["Ga", 0.3333, 1.0, 0.1311], ["Ga", 0.1667, 0.1667, 0.1311], ["Ga", 0.3333, 0.5, 0.1311], ["Ga", 0.5, 0.8333, 0.1311], ["Ga", 0.5, 0.3333, 0.1311], ["Ga", 0.6667, 0.6667, 0.1311], ["Ga", 0.8333, 1.0, 0.1311], ["Ga", 0.6667, 0.1667, 0.1311], ["Ga", 0.8333, 0.5, 0.1311], ["Ga", 0.0, 0.8333, 0.1311], ["Ga", 1.0, 0.3333, 0.1311], ["N", 0.0, 0.5, 0.1418], ["N", 0.1667, 0.8333, 0.1418], ["N", 0.0, 0.0, 0.1418], ["N", 0.1667, 0.3333, 0.1418], ["N", 0.3333, 0.6667, 0.1418], ["N", 0.3333, 0.1667, 0.1418], ["N", 0.5, 0.5, 0.1418], ["N", 0.6667, 0.8333, 0.1418], ["N", 0.5, 0.0, 0.1418], ["N", 0.6667, 0.3333, 0.1418], ["N", 0.8333, 0.6667, 0.1418], ["N", 0.8333, 0.1667, 0.1418], ["Ga", 0.0, 0.5, 0.1747], ["Ga", 0.1667, 0.8333, 0.1747], ["Ga", 0.0, 0.0, 0.1747], ["Ga", 0.1667, 0.3333, 0.1747], ["Ga", 0.3333, 0.6667, 0.1747], ["Ga", 0.3333, 0.1667, 0.1747], ["Ga", 0.5, 0.5, 0.1747], ["Ga", 0.6667, 0.8333, 0.1747], ["Ga", 0.5, 0.0, 0.1747], ["Ga", 0.6667, 0.3333, 0.1747], ["Ga", 0.8333, 0.6667, 0.1747], ["Ga", 0.8333, 0.1667, 0.1747], ["N", 0.1667, 0.6667, 0.1855], ["N", 0.3333, 1.0, 0.1855], ["N", 0.1667, 0.1667, 0.1855], ["N", 0.3333, 0.5, 0.1855], ["N", 0.5, 0.8333, 0.1855], ["N", 0.5, 0.3333, 0.1855], ["N", 0.6667, 0.6667, 0.1855], ["N", 0.8333, 1.0, 0.1855], ["N", 0.6667, 0.1667, 0.1855], ["N", 0.8333, 0.5, 0.1855], ["N", 0.0, 0.8333, 0.1855], ["N", 1.0, 0.3333, 0.1855], ["H", 0.3333, 1.0, 0.2027], ["H", 0.1667, 0.1667, 0.2027], ["H", 0.3333, 0.5, 0.2027], ["H", 0.5, 0.8333, 0.2027], ["H", 0.6667, 0.6667, 0.2027], ["H", 0.6667, 0.1667, 0.2027], ["H", 0.8333, 0.5, 0.2027], ["H", 0.0, 0.8333, 0.2027], ["H", 1.0, 0.3333, 0.2027], ["O", 0.8394, 0.2151, 0.5037], ["Ca", 0.273, 0.4757, 0.6565], ["O", 0.7367, 0.3698, 0.5492], ["Ca", 0.5187, 0.5989, 0.5703], ["O", 0.678, 0.6956, 0.9139], ["O", 0.3999, 0.7266, 0.9332], ["Ca", 0.9222, 0.481, 0.5202], ["Ca", 0.7545, 0.6158, 0.8482], ["O", 0.4101, 0.0477, 0.5486], ["Ca", 0.6403, 0.506, 0.5224], ["Ca", 0.2922, 0.8102, 0.5224], ["O", 0.7159, 0.7959, 0.8471], ["Ca", 0.1805, 0.594, 0.5679], ["Ca", 0.9957, 0.7896, 0.6626], ["O", 0.0147, 0.5259, 0.9681], ["Ca", 0.4021, 0.3715, 0.6179], ["O", 0.5415, 0.4685, 0.8567], ["Ca", 0.2743, 0.55, 0.7807], ["Ca", 0.9441, 0.1392, 0.6529], ["Ca", 0.6352, 0.8017, 0.8872], ["O", 0.7024, 0.3672, 0.5025], ["Pr", 0.204, 0.2089, 0.9488], ["O", 0.6236, 0.811, 0.5931], ["Ca", 0.9164, 0.5073, 0.9027], ["O", 0.9285, 0.534, 0.729], ["Ca", 0.777, 0.5977, 0.7148], ["O", 0.6208, 0.8234, 0.9705], ["O", 0.4841, 0.5702, 0.6396], ["O", 0.1696, 0.8857, 0.5032], ["Ca", 0.2918, 0.5425, 0.9091], ["O", 0.8541, 0.6384, 0.5034], ["Ca", 0.3742, 0.5402, 0.7161], ["Pr", 0.5111, 0.2646, 0.5715], ["Ca", 0.0755, 0.6972, 0.6152], ["O", 0.63, 0.4872, 0.5919], ["O", 0.4846, 0.9032, 0.6351], ["O", 0.9514, 0.4753, 0.5931], ["O", 0.0632, 0.694, 0.5475], ["O", 0.7906, 0.1195, 0.9683], ["O", 0.1804, 0.2858, 0.5044], ["Pr", 0.7502, 0.3796, 0.6227], ["O", 0.4261, 0.1715, 0.5001], ["O", 0.8406, 0.6224, 0.8799], ["O", 0.4737, 0.4514, 0.9665], ["O", 0.8731, 0.9723, 0.8873], ["Ca", 0.0689, 0.0289, 0.6146], ["Ca", 0.9994, 0.4384, 0.7534], ["Ca", 0.3166, 0.3658, 0.8687], ["O", 0.2906, 0.1474, 0.5925], ["Ca", 0.0738, 0.3768, 0.6142], ["O", 0.1495, 0.3453, 0.9684], ["Ca", 0.1112, 0.3809, 0.8235], ["O", 0.1494, 0.7736, 0.6835], ["Ca", 0.9732, 0.8273, 0.5238], ["O", 0.1972, 0.5931, 0.6348], ["O", 0.8515, 0.2415, 0.6336], ["O", 0.4082, 0.612, 0.8764], ["O", 0.5518, 0.5236, 0.7053], ["O", 0.5112, 0.9366, 0.5027], ["O", 0.4138, 0.7096, 0.5472], ["O", 0.167, 0.9069, 0.6333], ["Ca", 0.4059, 0.6964, 0.6146], ["Ca", 0.8485, 0.9583, 0.9558], ["O", 0.5175, 0.2643, 0.6307], ["O", 0.3042, 0.804, 0.9773], ["Ca", 0.9546, 0.3092, 0.95], ["O", 0.9548, 0.815, 0.5909], ["O", 0.7294, 0.7099, 0.547], ["O", 0.8527, 0.6091, 0.6357], ["O", 0.0579, 0.4209, 0.7889], ["Ca", 0.752, 0.72, 0.6161], ["Ca", 0.0311, 0.2111, 0.899], ["Ca", 0.6171, 0.812, 0.5242], ["O", 0.0119, 0.6927, 0.9246], ["Ca", 0.6153, 0.4934, 0.8959], ["O", 0.7039, 0.4136, 0.9208], ["O", 0.2257, 0.542, 0.7433], ["O", 0.9663, 0.1529, 0.5896], ["Ca", 0.1777, 0.6816, 0.9458], ["O", 0.4061, 0.3643, 0.5479], ["Pr", 0.3927, 0.0306, 0.6196], ["Ca", 0.8486, 0.9242, 0.5694], ["O", 0.8238, 0.7264, 0.6861], ["Pr", 0.6093, 0.1543, 0.5201], ["Ca", 0.5042, 0.9101, 0.9563], ["Pr", 0.8497, 0.2529, 0.57], ["O", 0.988, 0.1294, 0.9322], ["Ca", 0.5083, 0.9205, 0.5697], ["O", 0.0757, 0.0391, 0.5482], ["Ca", 0.6262, 0.5967, 0.67], ["Ca", 0.9101, 0.0072, 0.8531], ["Ca", 0.8509, 0.6001, 0.5703], ["O", 0.9175, 0.9613, 0.5023], ["O", 0.862, 0.9447, 0.6341], ["O", 0.0645, 0.3694, 0.5487], ["Ca", 0.3016, 0.7692, 0.6618], ["O", 0.0866, 0.2382, 0.8531], ["O", 0.3562, 0.1413, 0.9678], ["O", 0.155, 0.2654, 0.6383], ["Ca", 0.3033, 0.489, 0.5233], ["O", 0.283, 0.3264, 0.9057], ["O", 0.0485, 0.0207, 0.9702], ["Ca", 0.5729, 0.6499, 0.9482], ["O", 0.2839, 0.5901, 0.688], ["O", 0.6221, 0.1406, 0.5921], ["O", 0.2935, 0.479, 0.5915], ["Ca", 0.4865, 0.633, 0.8418], ["O", 0.5142, 0.5774, 0.5029], ["O", 0.2414, 0.6177, 0.5019], ["O", 0.8015, 0.7044, 0.9683], ["O", 0.2876, 0.8136, 0.5906], ["O", 0.7093, 0.3476, 0.97], ["O", 0.0532, 0.4202, 0.9131], ["Ca", 0.5416, 0.3075, 0.9495], ["Ca", 0.2695, 0.1472, 0.5239], ["Ca", 0.9085, 0.7973, 0.906], ["O", 0.3238, 0.5314, 0.8157], ["Ca", 0.1816, 0.2619, 0.5701], ["O", 0.7298, 0.0334, 0.5478], ["Ca", 0.707, 0.0117, 0.6175], ["Ca", 0.8449, 0.5554, 0.9514], ["Ca", 0.9701, 0.1527, 0.5232], ["Ca", 0.1763, 0.92, 0.5695], ["Ca", 0.13, 0.6321, 0.709]]}, "definitions": "The barrier for holes is the channel's valence edge less the insulator's, and that for electrons is the insulator's conduction edge less the channel's. By our own rule, the glass's valence edge passes over one filled level for every 20 anions, which in oxides usually puts it 0.2 to 0.7 eV under the highest, and with nitrogen can put it further. Its conduction edge passes over up to as many empty levels that are spread over fewer than ten atoms.", "notes_on_the_results": {"caveats": ["Half or more of this design's stacks partly crystallised, so its mean barriers aren't those of a wholly amorphous insulator."]}, "run_times": ["r²SCAN and HSE06 on the channel's crystal in our DFT code (4 atoms): 11 s on 16 vCPUs (Intel Xeon).", "melt, quench and vibrations of the glass with PET-MAD, 6 runs (115 atoms): 1,529 to 2,124 s each on 4 vCPUs (AMD EPYC).", "r²SCAN relaxation of the glass in our DFT code, 6 runs (115 atoms): 325 to 886 s each on 16 vCPUs (Intel Xeon).", "levels of the glass in our DFT code, once with HSE06 and twice with dielectric-dependent PBE0, 6 runs (115 atoms): 472 to 1,372 s each on 16 vCPUs (Intel Xeon).", "melt and quench of the insulator on the channel with PET-MAD, 10 runs (292 atoms): 1,113 to 1,655 s each on 16 vCPUs (AMD EPYC).", "r²SCAN relaxation of the stack in our DFT code, 10 runs (382 atoms): 579 to 1,709 s each on 16 vCPUs (Intel Xeon)."]}